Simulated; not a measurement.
{"subject": "Diffusion of one Co adatom at a B step (with a triangular microfacet) of Rh(111)", "series": ["Adatoms at a B step (with a triangular microfacet) of Rh(111), in which the adatom changes", "Co adatoms at a B step (with a triangular microfacet) of metals' close-packed faces, in which the substrate's metal changes"], "substrate": "The cell has Rh₉₆ and one adatom, in 10.69 × 12.54 Å at 90°, and is 24.7 Å high. It was cut from the fcc crystal (a = 3.780 Å in PBEsol), with close-packed rows along x, and its lowest 48 atoms are held. The slab is the vicinal (3 3 2) face, whose straight steps have no kinks and lie only five or six rows apart. The clean slab was relaxed in each semilocal method, also from one random shake, which found nothing lower by over 0.02 eV. No other reconstruction was tried, whatever the real face does.", "method": {"PBEsol": "Plane-wave PAW in the DFT code, with a cutoff of 420 eV (the middle of a smooth one), 3 × 3 k-points centred on Γ, Gaussian smearing of 0.15 eV extrapolated to zero, and a dipole correction. Spin is collinear, with a free moment. Each site and saddle is converged to 0.03 eV/Å on DFT's own forces, and each saddle's DFT curvature along its path is negative or nearly zero, unless a doubt says otherwise. Forces had an SCF tolerance of 1e-6 eV an atom, which is looser than the default. Each energy had the default, and the program's search for lower electronic states. In a magnetic slab that search keeps the order of the slab's moments.", "r²SCAN+rVV10": "Converged in the same way at its own lattice constant (+0.2%), with a cutoff of 510 eV. Its points began at PBEsol's, and it had no search of its own for other sites or paths.", "RPBE": "Converged in the same way at its own lattice constant (+1.9%), with a cutoff of 420 eV. Its points began at PBEsol's, and it had no search of its own for other sites or paths.", "search": "The learned potential PET-OMat-S v1.0.0, corrected to this case's 30 PBEsol points, proposed the structures. From 19 unlike places it found 8 sites and traced 7 paths between sites, and 3 exchanges with one surface atom, of which DFT followed the lowest if it came within about 0.6 eV of the hops. Every energy here is DFT's, but which sites a saddle joins, and the stability of each point in other directions, rest on that corrected potential.", "left_out": "The energies have no zero-point or thermal part, and no spin–orbit coupling. The cell is neutral, and the surface has no defects but those named."}, "known_errors": ["Against 5 measured barriers along steps, r²SCAN+rVV10's median error is 35% (0.27 eV), and against 10 measured Ehrlich–Schwoebel barriers it is 0.15 eV (120% of their mean size), with 0.68 eV the worst. PBEsol's are 39% and 136%, and RPBE's 30% and 98%. Always guessing the median measured value would err by 18% and 0.05 eV (44%), so both miss our marks. It was noticed afterwards that one measured descent probably counts from a trap at the step's brink. Counted so, r²SCAN+rVV10's median error falls to 0.10 eV (85%), which still misses. Real steps have kinks, at which descent can be easier. On flat faces, mostly of metals, r²SCAN+rVV10's barriers have a median error of 26% against 87 measurements, which misses our mark of 20%.", "Against 26 measured adsorption energies of metal atoms, nearly all on metals, r²SCAN+rVV10's median error is 26% (0.53 eV; always guessing the measured median gives 15%), and it binds too strongly in 21. That misses our mark of 10%.", "A harder search from other starts, begun on another potential, was made for 7 random cases of this sort (1 slower one had not ended, and may do worse). It changed none of 27 barriers by over 0.03 eV, and 1 more had a value in only one of the searches. Rearranged structures are only met by chance, and it met one over 0.1 eV below the usual search's lowest in none of those cases.", "In 4 random cases at steps, one more layer with a finer k-mesh and more vacuum changed barriers by a mean of 0.02 eV (4% of their mean size) and at most 0.05 eV, and adsorption energies by a mean of 0.01 eV (1% or less of their mean size) and at most 0.01 eV. It changed one case's Ehrlich–Schwoebel barriers by more, from +0.09 to -0.06 eV by a hop, and from -0.07 to -0.16 by exchange. Wider terraces weren't tried. "], "meanings": "An adsorption energy is from the clean slab and the free atom, and is negative where the atom binds. The terrace's hop runs along the step, between the first and second rows behind the edge's own. A barrier for descending counts from the lowest site at the brink, or from the terrace's if the brink has none. An Ehrlich–Schwoebel barrier is the descent's saddle less that of the terrace's hop. In an exchange the adatom takes the place of an atom of the edge, and pushes it out to the step's foot. Exchange on the terrace and along the foot isn't covered, though on some (100) faces it is the terrace's easier move.", "doubts": ["Some of these results are doubtful; see the notes after them."], "energies_eV": {"barrier for hopping on the terrace": {"PBEsol": 0.232, "r²SCAN+rVV10": 0.172, "RPBE": 0.191}, "barrier for hopping along the step's foot": {"PBEsol": 0.46, "r²SCAN+rVV10": 0.429, "RPBE": 0.347}, "barrier for descending by a hop": {"PBEsol": 0.614, "r²SCAN+rVV10": 0.601, "RPBE": 0.489}, "Ehrlich–Schwoebel barrier, by a hop": {"PBEsol": 0.467, "r²SCAN+rVV10": 0.498, "RPBE": 0.37}, "barrier for descending by exchange": {"PBEsol": 0.384, "r²SCAN+rVV10": 0.362, "RPBE": 0.35}, "Ehrlich–Schwoebel barrier, by exchange": {"PBEsol": 0.237, "r²SCAN+rVV10": 0.259, "RPBE": 0.23}, "energy at the step's foot, from the terrace": {"PBEsol": -0.781, "r²SCAN+rVV10": -0.8, "RPBE": -0.606}, "adsorption energy at the step's foot": {"PBEsol": -5.186, "r²SCAN+rVV10": -4.633, "RPBE": -3.818}}, "agreement_between_methods": ["The barrier for hopping along the step's foot spans 0.113 eV among these 3 methods, or 27% of their mean size.", "The adsorption energy at the step's foot spans 1.368 eV among these 3 methods, or 30% of their mean size.", "Of descent by a hop and descent by exchange, descent by exchange is lower in PBEsol, r²SCAN+rVV10 and RPBE.", "They agree on the sign of each energy that more than one of them gives."], "rates_per_second": {"about": "At 25, 100, 250 and 400 °C, for crossing one copy of that saddle from the site that its barrier counts from, by transition-state theory with no tunnelling or recrossing. Every method takes PBEsol's prefactors, which treat the adatom alone, on a held slab, as a quantum harmonic oscillator. The prefactors haven't been checked against measurements, and an error of 0.1 eV in a barrier changes a rate 49-fold at 25 °C and 5.6-fold at 400 °C.", "hopping on the terrace": {"prefactor": "3.1e12, 3.0e12, 3.0e12, 3.0e12 (from vibrations of 3.7, 3.8 and 6.9 THz at the site, and 4.6 and 7.0 THz across the saddle)", "note": "The barrier is under 3 kT from 400 °C in r²SCAN+rVV10. The motion is then no longer by separate hops, and the rate is only a scale.", "PBEsol": "3.7e8, 2.2e9, 1.8e10, 5.6e10", "r²SCAN+rVV10": "3.8e9, 1.4e10, 6.7e10, 1.6e11", "RPBE": "1.8e9, 8.0e9, 4.4e10, 1.1e11", "fastest_over_slowest": "10, 6.5, 3.8, 2.8"}, "hopping along the step's foot": {"prefactor": "1.9e12, 1.9e12, 1.9e12, 1.9e12 (from vibrations of 2.5, 4.2 and 6.6 THz at the site, and 5.4 and 6.7 THz across the saddle)", "PBEsol": "3.2e4, 1.2e6, 7.2e7, 7.0e8", "r²SCAN+rVV10": "1.1e5, 3.1e6, 1.4e8, 1.2e9", "RPBE": "2.6e6, 4.0e7, 8.8e8, 4.9e9", "fastest_over_slowest": "81, 34, 12, 7"}, "descending by a hop": {"prefactor": "2.5e12, 2.5e12, 2.5e12, 2.5e12 (from vibrations of 3.3, 3.9 and 6.9 THz at the site, and 5.1 and 6.9 THz across the saddle)", "PBEsol": "1.0e2, 1.3e4, 3.0e6, 6.3e7", "r²SCAN+rVV10": "1.7e2, 1.9e4, 4.1e6, 7.9e7", "RPBE": "1.4e4, 6.2e5, 4.9e7, 5.5e8", "fastest_over_slowest": "1.3e2, 49, 16, 8.6"}, "descending by exchange": {"prefactor": "3.1e12, 3.0e12, 3.0e12, 3.0e12 (assumed to be that for hopping on the terrace, so these rates may be tenfold off or more)", "PBEsol": "9.9e5, 2.0e7, 6.1e8, 4.1e9", "r²SCAN+rVV10": "2.3e6, 3.9e7, 9.9e8, 5.9e9", "RPBE": "3.7e6, 5.7e7, 1.3e9, 7.3e9", "fastest_over_slowest": "3.8, 2.9, 2.1, 1.8"}}, "sites_and_saddles_in_PBEsol": {"terrace site": {"nearest_neighbours_A": "3 Rh at 2.33", "distance_beyond_the_edge's_row_A": -3.78, "height_over_the_edge's_row_A": 1.76, "most_displaced_atom_of_the_slab": "Rh, by 0.10 Å", "adatom's_Bader_charge_e": 0.31, "adatom's_Hirshfeld_moment_muB": 2.18, "cell's_moment_muB": 3.47, "change_in_the_work_function_eV": -0.32, "atoms_around_the_adatom_A": "Co 0.00 0.00 0.00; Rh 1.41 -0.49 -1.79; Rh -1.41 -0.49 -1.79; Rh 0.00 1.89 -1.37; Rh 0.00 -2.74 -2.20; Rh 2.68 1.81 -1.42; Rh -2.68 1.81 -1.42; Rh 0.00 0.68 -3.79"}, "saddle on the terrace": {"energy_over_the_terrace_site_eV": 0.232, "nearest_neighbours_A": "2 Rh at 2.27", "distance_beyond_the_edge's_row_A": -3.34, "height_over_the_edge's_row_A": 1.82, "most_displaced_atom_of_the_slab": "Rh, by 0.12 Å", "adatom's_Bader_charge_e": 0.31, "adatom's_Hirshfeld_moment_muB": 2.17, "cell's_moment_muB": 3.25, "change_in_the_work_function_eV": -0.35, "adatom's_rough_share_of_the_motion_along_the_path": 0.95, "atoms_around_the_adatom_A": "Co 0.00 0.00 0.00; Rh 0.76 1.50 -1.53; Rh -0.69 -0.94 -1.95; Rh -1.94 1.37 -1.50; Rh 2.03 -0.85 -1.89; Rh -0.63 3.64 -1.20; Rh -3.32 -0.86 -1.94; Rh 3.40 1.40 -1.55; Rh 0.71 -3.16 -2.34; Rh 0.71 0.26 -3.92"}, "site at the brink": {"energy_over_the_terrace_site_eV": 0.086, "nearest_neighbours_A": "2 Rh at 2.32, 1 Rh at 2.37", "distance_beyond_the_edge's_row_A": -1.52, "height_over_the_edge's_row_A": 1.76, "most_displaced_atom_of_the_slab": "Rh, by 0.09 Å", "adatom's_Bader_charge_e": 0.29, "adatom's_Hirshfeld_moment_muB": 2.16, "cell's_moment_muB": 3.38, "change_in_the_work_function_eV": -0.32, "atoms_around_the_adatom_A": "Co 0.00 0.00 0.00; Rh 1.41 -0.45 -1.79; Rh -1.41 -0.45 -1.79; Rh 0.00 1.88 -1.45; Rh 0.00 -2.67 -2.19; Rh 2.68 1.81 -1.45; Rh -2.68 1.81 -1.45; Rh 0.00 0.75 -3.78"}, "saddle of the descent by a hop": {"energy_over_the_terrace_site_eV": 0.7, "nearest_neighbours_A": "2 Rh at 2.24", "distance_beyond_the_edge's_row_A": 1.01, "height_over_the_edge's_row_A": 1.42, "most_displaced_atom_of_the_slab": "Rh, by 0.12 Å", "adatom's_Bader_charge_e": 0.26, "adatom's_Hirshfeld_moment_muB": 2.14, "cell's_moment_muB": 2.94, "change_in_the_work_function_eV": -0.28, "adatom's_rough_share_of_the_motion_along_the_path": 0.98, "atoms_around_the_adatom_A": "Co 0.00 0.00 0.00; Rh -1.45 -0.73 -1.55; Rh 1.45 -0.73 -1.55; Rh 0.00 0.51 -3.41; Rh 0.00 -2.93 -1.91; Rh -1.34 2.79 -3.10; Rh 1.34 2.79 -3.10; Rh -4.03 -0.74 -1.58; Rh -2.68 0.53 -3.44; Rh 2.68 0.53 -3.44; Rh 4.03 -0.74 -1.58"}, "saddle of the descent by exchange": {"energy_over_the_terrace_site_eV": 0.47, "nearest_neighbours_A": "1 Rh at 2.25, 2 Rh at 2.34", "distance_beyond_the_edge's_row_A": -0.82, "height_over_the_edge's_row_A": 1.22, "most_displaced_atom_of_the_slab": "Rh, by 1.03 Å, with its neighbours 1 Co at 2.25, 2 Rh at 2.49, 2 Rh at 2.77 Å", "adatom's_Bader_charge_e": 0.29, "adatom's_Hirshfeld_moment_muB": 2.07, "cell's_moment_muB": 3.41, "change_in_the_work_function_eV": -0.14, "adatom's_rough_share_of_the_motion_along_the_path": 0.37, "atoms_around_the_adatom_A": "Co 0.00 0.00 0.00; Rh 0.00 2.05 -0.94; Rh 1.40 -1.24 -1.40; Rh -1.40 -1.24 -1.40; Rh 2.59 1.06 -1.05; Rh -2.59 1.06 -1.05; Rh 0.00 -0.01 -3.32; Rh 0.00 -3.45 -1.79; Rh 1.38 2.28 -3.01; Rh -1.38 2.28 -3.00"}, "site at the step's foot": {"energy_over_the_terrace_site_eV": -0.781, "nearest_neighbours_A": "1 Rh at 2.40, 2 Rh at 2.49, 2 Rh at 2.55", "distance_beyond_the_edge's_row_A": 2.25, "height_over_the_edge's_row_A": -0.18, "most_displaced_atom_of_the_slab": "Rh, by 0.10 Å", "adatom's_Bader_charge_e": 0.31, "adatom's_Hirshfeld_moment_muB": 2.07, "cell's_moment_muB": 2.87, "change_in_the_work_function_eV": -0.06, "atoms_around_the_adatom_A": "Co 0.00 0.00 0.00; Rh 0.00 -1.03 -2.16; Rh 1.34 1.26 -1.67; Rh -1.35 1.26 -1.67; Rh 1.33 -2.17 -0.20; Rh -1.33 -2.16 -0.20; Rh 2.69 -0.99 -2.08; Rh -2.69 -0.99 -2.08; Rh 0.00 3.54 -1.32"}, "saddle along the step's foot": {"energy_over_the_terrace_site_eV": -0.321, "nearest_neighbours_A": "1 Rh at 2.29, 1 Rh at 2.30, 2 Rh at 2.58", "distance_beyond_the_edge's_row_A": 2.15, "height_over_the_edge's_row_A": -0.18, "most_displaced_atom_of_the_slab": "Rh, by 0.15 Å", "adatom's_Bader_charge_e": 0.35, "adatom's_Hirshfeld_moment_muB": 2.14, "cell's_moment_muB": 3.07, "change_in_the_work_function_eV": -0.09, "adatom's_rough_share_of_the_motion_along_the_path": 0.94, "atoms_around_the_adatom_A": "Co 0.00 0.00 0.00; Rh 0.00 1.47 -1.75; Rh 0.00 -2.29 -0.13; Rh 1.34 -0.89 -2.02; Rh -1.34 -0.89 -2.02; Rh 2.68 -2.17 -0.16; Rh -2.68 -2.17 -0.16; Rh 2.68 1.38 -1.71; Rh -2.68 1.38 -1.71; Rh 0.00 -3.23 -2.53; Rh 1.35 3.65 -1.32; Rh -1.35 3.65 -1.32; Rh 0.00 0.21 -4.11"}}, "clean_surface": {"work_function_eV": {"PBEsol": 5.09, "r²SCAN+rVV10": 5.02, "RPBE": 4.78}, "largest_Hirshfeld_moment_of_an_atom_muB": {"PBEsol": 0.0, "r²SCAN+rVV10": 0.73, "RPBE": 0.0}}, "free_atom": {"moment_muB": {"PBEsol": 3.0, "r²SCAN+rVV10": 3.0, "RPBE": 3.0}}, "notes_on_the_results": {"doubts": ["The clean slab is magnetic in r²SCAN+rVV10 (up to 0.73 μB on an atom), but not in PBEsol and RPBE. That magnetism may be an error of the functional, which its values then carry."]}, "run_times": ["r²SCAN+rVV10 relaxation of a bulk metal in the DFT code (1 atoms): 9 s on 8 vCPUs (AMD EPYC).", "r²SCAN+rVV10 relaxation of a clean slab (96 atoms): 7,066 s on 16 vCPUs (AMD EPYC).", "PBEsol relaxation of a bulk metal in the DFT code (1 atoms): 8 s on 8 vCPUs (AMD EPYC).", "PBEsol relaxation of a clean slab, 2 runs (96 atoms): 196 to 647 s each on 16 vCPUs (AMD EPYC).", "search for sites and paths on the learned potential PET-OMat-S v1.0.0 (97 atoms): 218 s on 8 vCPUs (AMD EPYC).", "PBEsol single points that steer the search in the DFT code, 8 runs (97 atoms): 114 to 1,074 s each on 16 vCPUs (AMD EPYC, AMD EPYC 9755, Intel Xeon, Intel Xeon 6975P-C).", "search for sites and paths on the learned potential PET-OMat-S v1.0.0, corrected to the DFT points so far, 3 runs (97 atoms): 177 to 237 s each on 8 vCPUs (Intel Xeon).", "PBEsol points that settle a minimum, and its search for lower states, in the DFT code, 3 runs (97 atoms): 731 to 968 s each on 16 vCPUs (AMD EPYC, AMD EPYC 9755, Intel Xeon).", "PBEsol points that settle a saddle, and its search for lower states, in the DFT code, 4 runs (97 atoms): 569 to 1,412 s each on 16 vCPUs (AMD EPYC, Intel Xeon, Intel Xeon Platinum 8488C).", "PBEsol single point of a clean slab, with the search for lower states, in the DFT code (96 atoms): 812 s on 16 vCPUs (AMD EPYC).", "PBEsol states of a free atom in the DFT code (1 atoms): 26 s on 8 vCPUs (AMD EPYC).", "PBEsol single points for the adatom's vibrations in the DFT code, 6 runs (97 atoms): 681 to 1,130 s each on 16 vCPUs (AMD EPYC, AMD EPYC 9755, Intel Xeon, Intel Xeon 6975P-C).", "r²SCAN+rVV10 single point of a clean slab, with the search for lower states, in the DFT code (96 atoms): 2,138 s on 16 vCPUs (Intel Xeon 6975P-C).", "r²SCAN+rVV10 states of a free atom in the DFT code (1 atoms): 152 s on 8 vCPUs (AMD EPYC).", "r²SCAN+rVV10 points that settle a minimum, and its search for lower states, in the DFT code, 3 runs (97 atoms): 1,642 to 2,389 s each on 32 vCPUs (AMD EPYC, AMD EPYC 9755, Intel Xeon).", "r²SCAN+rVV10 points that settle a saddle, and its search for lower states, in the DFT code, 4 runs (97 atoms): 1,660 to 5,338 s each on 32 vCPUs (AMD EPYC, AMD EPYC 9755, Intel Xeon).", "RPBE relaxation of a bulk metal in the DFT code (1 atoms): 8 s on 8 vCPUs (AMD EPYC).", "RPBE relaxation of a clean slab, 2 runs (96 atoms): 241 to 549 s each on 16 vCPUs (AMD EPYC).", "RPBE single point of a clean slab, with the search for lower states, in the DFT code (96 atoms): 771 s on 16 vCPUs (AMD EPYC).", "RPBE states of a free atom in the DFT code (1 atoms): 30 s on 8 vCPUs (AMD EPYC).", "RPBE points that settle a minimum, and its search for lower states, in the DFT code, 3 runs (97 atoms): 783 to 864 s each on 16 vCPUs (AMD EPYC 9755, Intel Xeon).", "RPBE points that settle a saddle, and its search for lower states, in the DFT code, 4 runs (97 atoms): 625 to 1,497 s each on 16 vCPUs (AMD EPYC, AMD EPYC 9755)."]}